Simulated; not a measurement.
{"formula": "PdPb2", "space_group": "I4/mcm", "property": "surface energy and work function", "of": {"face": "(1 1 0)", "termination": "half a plane of Pb, with Pb at 1.60 Å beneath it as cut"}, "method": {"name": "r²SCAN on a slab", "program": "dft", "known_error": "In our r²SCAN tests, work functions were 0.2 eV too low on average and up to 0.7 (37 faces of 16 crystals), and five elements' mean surface energies within 21% of measurement; compounds' are untested."}, "notes": ["The surface stress is rough: in our test on one face of a metal, it went from 0.8 to 1.9 N/m with the mesh and the thickness.", "The cut leaves half of one plane on each side, and a face that ends in a whole plane can have very different values.", "The cut breaks 34.6 Pb–Pb (3.21 to 3.72 Å) and 13.8 Pd–Pb (2.98 Å) bonds per nm², for the two new faces together.", "The slab is bare and stoichiometric. A learned potential (PET-OMat) chose its cut and starting positions, from which r²SCAN relaxed it. A reconstruction may have been missed, and no other thickness was tried.", "The values leave out spin–orbit coupling."], "structure": {"cell": {"a": 6.928, "c": 5.908}, "sites": [["Pd", "4a", 0, 0, 0.25], ["Pb", "8h", 0.1637, 0.6637, 0]], "relaxed_in": "r²SCAN", "starting_structure": "a measured one from the Crystallography Open Database", "slab": {"atoms": 36, "thickness_A": 14.7, "surface_cell": {"a": 5.72, "b": 10.13, "gamma": 92.2}}}, "values": {"surface_energy_J_per_m2": 0.46, "work_function_eV": 3.93, "tensile_surface_stress_averaged_over_directions_N_per_m": 1.3, "outer_atoms_move_out_from_slab_middle_A": {"Pb": -0.31}}, "ground_state": {"method": "r²SCAN", "program": "dft", "energy_above_hull_meV_per_atom": 0, "magnetic_order": "none"}, "notes_on_the_results": {"notes": ["Another cut of this face gives 0.49 J/m², as the mean of its two sides."]}, "run_times": {"this_property": ["The learned potential PET-OMat, first guess at the structure, which DFT may not use (6 atoms): 12 s on 4 vCPUs (AMD EPYC).", "The learned potential PET-OMat, screening and relaxations of candidate slabs, 3 runs (at most 112 atoms): from 32 s (1 face) to 2.8 min (13 faces) on 16 vCPUs, summing to 4.2 min.", "r²SCAN relaxation in a fixed cell, 4 runs (cell with vacuum): from 31 s (18 atoms, 49 k-points, 5 steps) to 86 s (36 atoms, 28 k-points, 5 steps) on 16 vCPUs (AMD EPYC), summing to 3.5 min.", "r²SCAN single point, 5 runs: from 31 s (18 atoms, 100 k-points, cell with vacuum) to 1.9 min (36 atoms, 60 k-points, cell with vacuum) on 16 vCPUs (AMD EPYC), summing to 5.3 min.", "r²SCAN single point, 3 runs (6 atoms): from 53 s (1,400 k-points) to 91 s (1,440 k-points) on 4 vCPUs (AMD EPYC), summing to 3.3 min.", "Together these used 3.7 vCPU-hours.", "These runs were for 4 cuts of its faces together."]}}